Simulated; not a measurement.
{"formula": "Ta2O5", "space_group": "C2/c", "property": "point defect", "of": {"defect": "interstitial Ar"}, "method": {"name": "DD-RSH-CAM supercell at one k-point, with the atoms relaxed from where r²SCAN left them after a search in PBEsol, and corrected for its size, with r²SCAN's changes of energy in a larger supercell of 168 atoms", "program": "VASP 6.6.1, with our DFT code for the band gap and the permittivities, and pydefect 0.10.1 for the correction", "known_error": "This sort of defect wasn't checked systematically, but donors' levels deeper than 0.1 eV were 0.4 eV from measured ones on average, and anion vacancies' 0.2 eV; those tests had no larger supercell and no relaxation in the hybrid. This method failed a later check on impurities of many sorts, though it would have passed without the cases in Ge. It missed 6 of 24 measured levels, and we allowed at most a fifth. With each missed one put at a band edge, it was off by 19% of the gap on average, and a guess of mid-gap by 28%. That leaves out 82 more, which it hadn't settled or hadn't been run for. Of the 17 in hosts other than Ge it missed 3, and was off by 14%, against that guess's 25%."}, "notes": ["Charges from +4 to −2 were calculated, in a supercell of 70 atoms whose images lie 9.7 Å apart. There, at one mean-value k-point, away from Γ, VASP relaxed 41 defect structures with PBEsol, and then, with r²SCAN, the best at each charge that the defect held. A relaxation stops, often at its first step in the second functional, once it is predicted to gain under 4 meV more in the first or 8 meV in the second, and that gain is counted. One that runs out of steps may have up to 50 meV left. The size correction (after Kumagai and Oba) uses a static permittivity of 20 to 47 by axis.", "VASP then relaxed the perfect cell and six of the defect's structures in DD-RSH-CAM, on the same lattice. The perfect cell's atoms moved by up to 0.07 Å, which gained 0.40 eV, and the defect's structures were given the same moves beforehand. The valence-band top is the perfect cell's highest level, moved by r²SCAN's step from its k-point to the true top. The gap of 5.71 eV is DD-RSH-CAM's by our DFT code on r²SCAN's structure, plus the 0.03 eV by which relaxing widened it at the cell's k-point. These values leave out spin–orbit coupling, which narrows the ground state's gap by 0.04 eV. DD-RSH-CAM's share of exact exchange falls from 100% at short range to 20% at long range, which is the inverse of the crystal's electronic permittivity, and is half way between at 0.3 Å. Where a band edge is made of d levels whose shell isn't full, DD-RSH-CAM's gap can be far too wide: by 1 to 3 eV in the monoxides from MnO to NiO (Liu et al., 2020, J. Phys.: Condens. Matter 32, 015502). In our tests it is 0.7 eV too wide in TiO₂, whose shell is empty, and in LiCoO₂, whose cobalt has no moment, it is 6.5 eV where HSE06 gives 4.2.", "Only its likeliest places were calculated, so a lower one may have been missed.", "The remaining notes are on the crystal's structure and ground state.", "In a wide-gap oxide of Ti, V, Nb, Ta, Mo or W, the gap in r²SCAN is typically 0 to 15% below the measured edge of absorption, by our tests."], "caution": "Some of these results are doubtful; see the notes after them.", "structure": {"cell": {"a": 12.82, "b": 4.867, "c": 5.534, "beta": 103.83}, "sites": [["Ta", "8f", 0.1403, 0.2463, 0.2653], ["O", "4e", 0, 0.1032, 0.25], ["O", "8f", 0.1103, 0.4452, 0.975], ["O", "8f", 0.2049, 0.0707, 0.6276]], "relaxed_in": "r²SCAN", "starting_structure": "a calculated one from the Open Quantum Materials Database"}, "values": {"stable_charges": null, "transition_levels": null}, "ground_state": {"method": "r²SCAN", "program": "our DFT code", "energy_above_hull_meV_per_atom": 0, "magnetic_order": "none"}, "notes_on_the_results": {"notes": ["With r²SCAN, VASP also relaxed the states that are stable or nearly so in a larger supercell, of 168 atoms whose images lie 12.8 Å apart, and corrected them likewise. That changed their energies by +0.55 eV at +4, +0.31 eV at +3, 0.00 eV at +2, −0.09 eV at +1, −0.13 eV at 0 and −0.15 eV at −1. DD-RSH-CAM wasn't run in that cell, and its energies at those charges are given the same changes. A still larger cell might move a level by up to as much again, either way.", "Its levels in DD-RSH-CAM aren't settled, since at a charge of −1 a carrier has a wide orbital, which in so small a cell gains up to 0.4 eV too much by exchange with itself.", "Counting from the valence-band top, the study from r²SCAN's energies, in HSE06's gap of 4.7 eV, has (+4/+3) at 0.32 eV; (+3/0) at 1.61 eV. That puts (+4/+3) 4.37 eV and (+3/0) 3.09 eV below HSE06's conduction-band bottom. Not all of that study's levels are settled.", "These further numbers aren't settled. By DD-RSH-CAM's own states, at +4, +3, +2, +1, 0 and −1, (+4/+3) lies 1.01 eV above the valence-band top, (+3/0) lies 2.35 eV above the valence-band top and (0/−1) lies 0.50 eV below the conduction-band bottom. The energy of so spread an electron depends on the cell. At its one k-point, the perfect crystal's lowest empty level lies 0.00 eV above the conduction-band bottom, and the electron gains up to 0.37 eV by exchange with itself.", "This defect has no settled list of stable charges in HSE06 or DD-RSH-CAM, so the functionals aren't compared on those, or on whether it has donor or acceptor levels. No level has a value in two of them. These results aren't independent: each hybrid starts from r²SCAN's structures and spins and tries no other charge, and r²SCAN takes HSE06's band edges.", "Across a series of dopants between the atoms in this crystal, r²SCAN, HSE06 and DD-RSH-CAM mostly agree on the trend of the levels that all three give as values. Among 7 dopants, 13 pairs of those levels have the same charges and lie at least 5% of the gap apart in some functional, and all three put 11 of these pairs in the same order. That leaves out any level that one of them doesn't settle, on which they may agree less. On whether a dopant can turn positive, negative, both or neither anywhere in the gap, they agree for 6 of the 6 whose stable charges all three give."]}, "run_times": {"this_property": ["Our DFT code, r²SCAN DFPT permittivity and Born charges with their ground state (14 atoms, 60 k-points, further k-points of its own for the field's response): 9 s on 16 vCPUs (Intel Xeon).", "Our DFT code, RPA@r²SCAN dielectric matrix at one q-point with its ground state (14 atoms, 6 k-points, 699 empty bands, 150 eV screening cutoff): 12 s on 16 vCPUs (AMD EPYC).", "Our DFT code, DD-RSH-CAM single point (14 atoms, 36 k-points): 28 s on 16 vCPUs (AMD EPYC).", "Our DFT code, DD-RSH-CAM's screened stand-in single point with band energies (14 atoms, 36 k-points, bands at 7 k-points): 66 s on 16 vCPUs (AMD EPYC).", "Our DFT code, r²SCAN single point (14 atoms, 60 k-points): 4 s on 4 vCPUs (AMD EPYC).", "Our DFT code, HSE06 single point with band energies (14 atoms, 36 k-points, bands at 7 k-points): 61 s on 16 vCPUs (AMD EPYC).", "Our DFT code, r²SCAN single point with band energies (14 atoms, 120 k-points, bands at 4 k-points): 8 s on 4 vCPUs (AMD EPYC).", "Our DFT code, r²SCAN DFPT Γ-point phonons, permittivity and Born charges with their ground state (14 atoms, 60 k-points, further k-points of its own for the field's response): 23 s on 16 vCPUs (AMD EPYC).", "pydefect, finite-size charge corrections, 49 runs: 2 to 4 s each on 4 vCPUs, summing to 2.1 min.", "Its runs, timed or not, include those on the perfect crystal, and the semilocal search for the defect's structures."]}}